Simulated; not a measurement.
{"material": "Hf0.5Zr0.5O2 with La on 3.12% of the cation sites and F on 1.56% of the anion sites, stress-free", "series": ["Hf0.5Zr0.5O2 with 1 X on cation sites and 1 F on anion sites, in a cell of 32 formula units, stress-free: the element X changes", "Fluorite oxides with 1 La on cation sites and 1 F on anion sites, in a cell of 32 formula units, stress-free: the host changes", "Hf0.5Zr0.5O2 with 1 La on cation sites and 1 X on anion sites, in a cell of 32 formula units, stress-free: the element X changes", "Hf0.5Zr0.5O2 with n La on cation sites and n F on anion sites, in a cell of 32 formula units, stress-free: the number n changes"], "method": "Plane-wave PAW DFT in our DFT code, with static nuclei, in a neutral periodic cell of 32 formula units, Zr16Hf15LaO63F. Structures were searched with the learned potential PET-MAD, which also proposed the steps, and relaxed on r²SCAN+rVV10's forces at the k-point (¼, ¼, ¼). Values in r²SCAN, PBEsol and LDA are each relaxed again in that functional, on its own lattice, and HSE06's are single points on the r²SCAN+rVV10 structures. Energies, gaps and charges are taken on four k-points that include Γ, after a search for lower electronic states, which also tries spin in the main method, and in the others if the gap is narrow. A gap is between the last filled and the first empty level there, a defect's included. The smooth cutoff is centred at 570 eV, or 510 eV in HSE06. The cell's edges are free and its angles held. The polar phase's long axis is a, its polar and spacer layers alternate along b, and its polar axis is c. Space groups are those of the pure oxides. The starting state was tested for a plateau by relaxing its atoms further, towards 0.001 eV/Å, and then its cell if they moved, and any fall of over 0.5 meV per formula unit was kept. The reversed states and any minimum on a route weren't tested so. The cations are in one fixed quasi-random arrangement. Coordinations are Hoppe's effective ones, with their weighted bond lengths. The dopants' and vacancies' sites aren't searched again in the reversed state, so it can differ in energy. Uniform reversal is a climbing elastic band on which the rows of anions along c are held in step, as is the ions' net shift along a and b. The atoms are otherwise free. A barrier is its top over the starting state. That top wasn't tested for a second unstable direction, so a lower way may lie beside it. The polarisation is half the charge that a reversal moves along c, by Berry phases. Those phases, and the images' and the reversed state's energies, are at (¼, ¼, ¼). The steepest slope is the field along c at which the band's own path would run downhill throughout. Nothing is relaxed in a field, so it only estimates the intrinsic coercive field. Real films switch by nuclei and moving walls, at lower fields. The free path holds no atoms, and its barrier depends on the cell's size. It was searched with PET-MAD, on which its way between the saddles rests. The other methods have only the saddle that is highest in the main one.", "known_errors": ["The checks against measurements give mean differences, for r²SCAN+rVV10 unless another method is named. Our marks were set beforehand. A value's is in brackets, and changes between compositions or stresses have to be within 50% of their size, with 80% going the right way.", "The polarisation by the tetragonal route, against spontaneous ones inferred from Y-doped HfO2 films: 12% off on 3 values (mark 20%). This met our marks.", "That polarisation, against √3 times the remanent one of (111) HfO2 films with Ce, Y or Zr: 2.1 times as large on 5 values (mark 20%); the changes are 46% off; 2 of 2 go the right way. This missed our marks. A remanent value counts only the part of a film that is polar and switches.", "The steepest slope of a uniform reversal's energy against its polarisation, on the route where it's least, against the coercive fields along c of (111) HfO2 films with Ce, Y or Zr: 7.7 times as large on 5 values (mark 50%). This missed our marks. Films switch by nuclei and moving walls.", "Barriers have no measured values. Other dopants weren't checked, nor the effects of vacancies or strain.", "VASP's r²SCAN+rVV10 differs by 4% on 22 barriers (of 74 meV per formula unit on average).", "In undoped crystals, on 24 barriers (of 106 meV per formula unit on average), the differences from the RPA are 5% for r²SCAN+rVV10, 7% for r²SCAN, 5% for PBEsol, 9% for LDA and 12% for HSE06.", "The free path is searched twice, the second time harder, and the lower sound one is kept. ", "Our DFT code warns that the Berry phases' mesh is coarse, but 2×2×4 k-points changed 15 polarisations by 0.3% at most.", "Another quasi-random arrangement of the dopants changed 48 uniform barriers by 11% on average, and 37 meV per formula unit at most."], "starting_state": {"r²SCAN+rVV10": {"a_b_c_A": [5.267, 5.063, 5.088], "volume_per_cation_site_A3": 33.92, "by_element": {"La": {"coordination": 7.0, "bond_A": 2.358, "bader_charge_e": 2.17}, "Hf": {"coordination": 6.8, "bond_A": 2.135, "bader_charge_e": 2.73}, "Zr": {"coordination": 6.7, "bond_A": 2.146, "bader_charge_e": 2.69}, "O": {"coordination": 3.4, "bond_A": 2.142, "bader_charge_e": -1.35}, "F": {"coordination": 2.9, "bond_A": 2.192, "bader_charge_e": -0.81}}, "mean_anion_shifts_from_fluorite_A": {"tetragonal_along_a": 0.354, "polar_along_c": 0.283, "antipolar_along_c": 0.281}}, "gap_eV": {"r²SCAN+rVV10": 4.55, "HSE06": 5.69}}, "uniform_reversal": {"by the tetragonal structure": {"motion": "The threefold oxygens go back through their fluorite sites, and the same layers end polar.", "barrier_meV_per_formula_unit": {"r²SCAN+rVV10": 57.2, "r²SCAN": 57.7, "PBEsol": 53.6, "LDA": 52.0, "HSE06": 54.3}, "polarisation_uC_per_cm2": {"r²SCAN+rVV10": 51.4, "r²SCAN": 49.5, "PBEsol": 51.9, "LDA": 54.0}, "steepest_slope_as_a_field_there_and_back_MV_per_cm": {"r²SCAN+rVV10": [13.2, 13.5], "r²SCAN": [12.9, 13.1], "PBEsol": [12.5, 12.7], "LDA": [12.5, 13.3]}, "reversed_state's_energy_meV_per_formula_unit": {"r²SCAN+rVV10": 2.9, "r²SCAN": 2.8, "PBEsol": 2.6, "LDA": 3.0}, "r²SCAN+rVV10": {"tetragonal_minimum": "yes", "anions'_mean_travel_against_the_cations_A": 0.566, "effective_charge_of_an_anion_over_that_travel_e": -1.92, "images": {"charge_switched_uC_per_cm2": [0.0, 7.0, 14.0, 22.3, 34.2, 41.0, 52.7, 64.7, 71.6, 82.2, 89.4, 96.0, 102.8], "energy_meV_per_formula_unit": [0.0, 7.5, 25.4, 46.1, 57.1, 55.1, 51.8, 55.3, 57.1, 46.6, 27.6, 10.4, 2.9], "largest_force_left_eV_per_A": 0.03}}, "top": {"r²SCAN+rVV10": {"a_b_c_A": [5.236, 5.089, 5.101], "volume_per_cation_site_A3": 33.98, "by_element": {"La": {"coordination": 7.6, "bond_A": 2.383, "bader_charge_e": 2.17}, "Hf": {"coordination": 6.3, "bond_A": 2.125, "bader_charge_e": 2.73}, "Zr": {"coordination": 6.4, "bond_A": 2.14, "bader_charge_e": 2.69}, "O": {"coordination": 3.2, "bond_A": 2.137, "bader_charge_e": -1.36}, "F": {"coordination": 2.8, "bond_A": 2.212, "bader_charge_e": -0.81}}, "mean_anion_shifts_from_fluorite_A": {"tetragonal_along_a": 0.295, "polar_along_c": -0.104, "antipolar_along_c": -0.075}}, "gap_eV": {"r²SCAN+rVV10": 4.78, "HSE06": 5.93}}}, "with the layers changing roles": {"motion": "The spacer layers turn polar as the polar ones turn into spacers. Halfway is the Pbcn structure, or the tetragonal one where the antipolar shift vanishes.", "barrier_meV_per_formula_unit": {"r²SCAN+rVV10": 90.6, "r²SCAN": 64.0, "PBEsol": 89.9, "HSE06": 51.5}, "HSE06_along_the_band": {"about": "The r²SCAN+rVV10 top is image 8, where the start is 0. HSE06 was run on each inner image whose r²SCAN+rVV10 energy over the start is positive and exceeds 80% of HSE06's at that top, and its highest counts as its top. Its own path wasn't relaxed.", "energy_by_image_meV_per_formula_unit": {"2": 28.7, "3": 43.4, "4": 35.0, "5": 26.6, "6": 24.4, "7": 34.1, "8": 46.1, "9": 51.5, "10": 39.8}}, "another_way": "In r²SCAN+rVV10 this band keeps an antipolar shift halfway, as the Pbcn structure does. A second band to the same state, begun by the tetragonal structure, has a barrier of 62.2 meV per formula unit. So this route's other values aren't for the lowest way to that state.", "polarisation_uC_per_cm2": {"r²SCAN+rVV10": 51.7, "r²SCAN": 49.7, "PBEsol": 52.1, "LDA": 54.4}, "steepest_slope_as_a_field_there_and_back_MV_per_cm": {"r²SCAN+rVV10": [15.2, 13.1], "r²SCAN": [11.8, 10.0], "PBEsol": [15.0, 12.7]}, "reversed_state's_energy_meV_per_formula_unit": {"r²SCAN+rVV10": 14.4, "r²SCAN": 14.1, "PBEsol": 14.9, "LDA": 15.7}, "no_field": "In LDA the band takes another way, or is too irregular for one.", "antipolar_shift_near_halfway_A": {"r²SCAN+rVV10": 0.36, "r²SCAN": 0.37, "PBEsol": 0.35, "LDA": 0.01}, "r²SCAN+rVV10": {"anions'_mean_travel_against_the_cations_A": 0.564, "effective_charge_of_an_anion_over_that_travel_e": -1.94, "images": {"charge_switched_uC_per_cm2": [0.0, 10.1, 21.0, 32.7, 44.0, 47.7, 51.7, 54.7, 60.3, 70.3, 81.3, 93.0, 103.4], "energy_meV_per_formula_unit": [0.0, 13.9, 47.2, 76.9, 86.2, 85.6, 85.5, 88.1, 90.6, 83.0, 58.1, 27.2, 14.4], "largest_force_left_eV_per_A": 0.04}}, "top": {"r²SCAN+rVV10": {"a_b_c_A": [5.545, 5.046, 5.158], "volume_per_cation_site_A3": 36.08, "by_element": {"La": {"coordination": 6.5, "bond_A": 2.365, "bader_charge_e": 2.19}, "Hf": {"coordination": 5.8, "bond_A": 2.084, "bader_charge_e": 2.73}, "Zr": {"coordination": 5.7, "bond_A": 2.099, "bader_charge_e": 2.7}, "O": {"coordination": 2.8, "bond_A": 2.094, "bader_charge_e": -1.36}, "F": {"coordination": 2.9, "bond_A": 2.209, "bader_charge_e": -0.81}}, "mean_anion_shifts_from_fluorite_A": {"tetragonal_along_a": 0.481, "polar_along_c": -0.051, "antipolar_along_c": 0.304}}, "gap_eV": {"r²SCAN+rVV10": 5.02, "HSE06": 6.16}}}, "across the cation planes": {"motion": "The threefold oxygens go on through a plane of cations, by the Pbcm structure. That moves charge the opposite way to the other two routes.", "barrier_meV_per_formula_unit": {"r²SCAN+rVV10": 142.0, "r²SCAN": 154.3, "PBEsol": 146.1, "LDA": 143.1, "HSE06": 174.0}, "polarisation_uC_per_cm2": {"r²SCAN+rVV10": 66.4, "r²SCAN": 67.8, "PBEsol": 66.4, "LDA": 66.1}, "steepest_slope_as_a_field_there_and_back_MV_per_cm": {"r²SCAN+rVV10": [15.0, 15.0], "r²SCAN": [16.0, 16.0], "PBEsol": [15.8, 15.9], "LDA": [16.5, 16.6]}, "reversed_state's_energy_meV_per_formula_unit": {"r²SCAN+rVV10": 0.5, "r²SCAN": 0.6, "PBEsol": 0.6, "LDA": 0.5}, "r²SCAN+rVV10": {"anions'_mean_travel_against_the_cations_A": 0.705, "effective_charge_of_an_anion_over_that_travel_e": -2.0, "images": {"charge_switched_uC_per_cm2": [0.0, 8.3, 19.3, 33.3, 49.2, 66.3, 83.9, 100.1, 114.0, 124.7, 132.9], "energy_meV_per_formula_unit": [0.0, 9.0, 38.2, 82.7, 124.5, 141.8, 123.8, 81.4, 37.4, 9.2, 0.5], "largest_force_left_eV_per_A": 0.05}}, "top": {"r²SCAN+rVV10": {"a_b_c_A": [5.295, 5.011, 4.996], "volume_per_cation_site_A3": 33.14, "by_element": {"La": {"coordination": 6.9, "bond_A": 2.366, "bader_charge_e": 2.16}, "Hf": {"coordination": 6.1, "bond_A": 2.113, "bader_charge_e": 2.72}, "Zr": {"coordination": 6.0, "bond_A": 2.127, "bader_charge_e": 2.67}, "O": {"coordination": 3.0, "bond_A": 2.11, "bader_charge_e": -1.35}, "F": {"coordination": 2.8, "bond_A": 2.266, "bader_charge_e": -0.82}}, "mean_anion_shifts_from_fluorite_A": {"tetragonal_along_a": 0.37, "polar_along_c": 0.623, "antipolar_along_c": 0.623}}, "gap_eV": {"r²SCAN+rVV10": 4.57, "HSE06": 5.59}}}}, "easiest_uniform_route": {"r²SCAN+rVV10": "by the tetragonal structure", "PBEsol": "by the tetragonal structure", "HSE06": "with the layers changing roles", "note": "r²SCAN+rVV10 counts the second band with the layers changing roles. The other methods have only the first bands."}, "lowest_free_path_found": {"search": "PET-MAD relaxed 14 paths, towards 3 reversed states. The one that was kept, by its r²SCAN+rVV10 top, began as the route across the cation planes, taken by single rows of oxygen. It has 5 high summits in PET-MAD, of which r²SCAN+rVV10 refined 1. No path began from the second, lower band with the layers changing roles, which might have led to a lower one.", "barrier_meV_per_formula_unit": {"r²SCAN+rVV10": 51.0, "r²SCAN": 51.9, "PBEsol": 48.0, "LDA": 50.8}, "PET-MAD": {"deepest_well_on_the_way_under_both_polar_states_meV_per_formula_unit": 13}, "r²SCAN+rVV10": {"barrier_eV_per_cell": 1.63, "barrier_over_the_lowest_uniform_one": 0.89, "rows_of_oxygen_at_the_top": {"under a fifth of the way": 4, "on their way": 4, "over four fifths of the way": 0}}, "top": {"r²SCAN+rVV10": {"a_b_c_A": [5.264, 5.037, 5.11], "volume_per_cation_site_A3": 33.87, "by_element": {"La": {"coordination": 7.1, "bond_A": 2.368, "bader_charge_e": 2.17}, "Hf": {"coordination": 6.6, "bond_A": 2.128, "bader_charge_e": 2.72}, "Zr": {"coordination": 6.6, "bond_A": 2.142, "bader_charge_e": 2.68}, "O": {"coordination": 3.3, "bond_A": 2.134, "bader_charge_e": -1.35}, "F": {"coordination": 2.9, "bond_A": 2.22, "bader_charge_e": -0.81}}, "mean_anion_shifts_from_fluorite_A": {"tetragonal_along_a": 0.343, "polar_along_c": 0.433, "antipolar_along_c": 0.432}}, "gap_eV": {"r²SCAN+rVV10": 4.59, "HSE06": 5.71}}}, "changes": {"from": "Hf0.5Zr0.5O2, stress-free", "the barrier to uniform reversal by the tetragonal structure, in meV per formula unit": {"r²SCAN+rVV10": -5.0, "r²SCAN": -3.4, "PBEsol": -5.6, "LDA": -4.9, "HSE06": -5.1, "methods_agree_on_the_sign": "yes"}, "the barrier to uniform reversal with the layers changing roles, in meV per formula unit": {"r²SCAN+rVV10": -7.7, "r²SCAN": -6.1, "PBEsol": -7.4, "HSE06": -2.8, "methods_agree_on_the_sign": "yes among these, but there is no value in LDA"}, "the barrier to uniform reversal across the cation planes, in meV per formula unit": {"r²SCAN+rVV10": -6.2, "r²SCAN": -7.5, "PBEsol": -6.3, "LDA": -5.2, "HSE06": -7.5, "methods_agree_on_the_sign": "yes"}, "the barrier on the lowest free path found, in meV per formula unit": {"r²SCAN+rVV10": -5.8, "r²SCAN": -9.5, "PBEsol": -8.3, "LDA": -5.1, "methods_agree_on_the_sign": "yes"}, "the polarisation that reverses by the tetragonal structure, in μC/cm²": {"r²SCAN+rVV10": -2.4, "r²SCAN": -2.5, "PBEsol": -2.6, "LDA": -2.7, "methods_agree_on_the_sign": "yes"}, "the polarisation that reverses across the cation planes, in μC/cm²": {"r²SCAN+rVV10": -0.9, "r²SCAN": -0.7, "PBEsol": -0.6, "LDA": -0.6, "methods_agree_on_the_sign": "yes"}}, "r²SCAN+rVV10_structure_at_the_top_by_the_tetragonal_structure": {"cell_A": [[10.472, 0.0, 0.0], [0.0, 10.178, 0.0], [0.0, 0.0, 10.201]], "fractional_positions": {"La": "0.0003 0.0030 0.0243", "Hf": "0.9941 0.0006 0.5243; 0.0024 0.2513 0.7734; 0.9970 0.4966 0.5209; 0.0051 0.7449 0.2755; 0.2429 0.2462 0.5273; 0.2435 0.7516 0.5273; 0.5028 0.2472 0.2778; 0.5090 0.2520 0.7741; 0.4936 0.5025 0.0296; 0.4920 0.5046 0.5270; 0.5043 0.7472 0.2799; 0.7463 0.0093 0.7641; 0.7403 0.2441 0.0277; 0.7486 0.2512 0.5223; 0.7374 0.7407 0.0309", "Zr": "0.0070 0.2464 0.2757; 0.9982 0.5013 0.0257; 0.0151 0.7316 0.7678; 0.2539 0.9994 0.2757; 0.2575 0.0064 0.7773; 0.2501 0.2511 0.0229; 0.2546 0.5032 0.2776; 0.2605 0.5021 0.7795; 0.2488 0.7484 0.0290; 0.4968 0.0027 0.0272; 0.4917 0.0051 0.5252; 0.5100 0.7499 0.7773; 0.7546 0.0015 0.2763; 0.7548 0.4978 0.2732; 0.7561 0.5044 0.7753; 0.7478 0.7481 0.5206", "O": "0.1536 0.1277 0.1527; 0.1003 0.1206 0.3973; 0.1486 0.1099 0.6386; 0.1167 0.1348 0.8838; 0.0903 0.3657 0.1376; 0.1573 0.3698 0.3912; 0.0916 0.3608 0.6335; 0.1592 0.3752 0.8910; 0.1486 0.6135 0.1457; 0.1011 0.6210 0.3989; 0.1502 0.6158 0.6487; 0.1094 0.6204 0.8990; 0.1098 0.8564 0.1517; 0.1574 0.8706 0.3943; 0.0865 0.8576 0.6312; 0.1589 0.8656 0.8847; 0.3998 0.1340 0.1491; 0.3508 0.1332 0.3995; 0.3973 0.1352 0.6503; 0.3584 0.1293 0.9014; 0.3420 0.3905 0.1334; 0.4104 0.3877 0.3833; 0.3418 0.3862 0.6329; 0.4106 0.3826 0.8862; 0.3978 0.6335 0.1512; 0.3504 0.6330 0.4012; 0.4006 0.6337 0.6504; 0.3580 0.6277 0.9028; 0.3463 0.8898 0.1332; 0.4068 0.8847 0.3852; 0.3398 0.8873 0.6336; 0.4109 0.8830 0.8850; 0.6444 0.1092 0.1414; 0.6007 0.1157 0.3927; 0.6456 0.1301 0.6427; 0.6021 0.1186 0.8909; 0.5890 0.3578 0.1333; 0.6589 0.3602 0.3823; 0.5935 0.3750 0.6378; 0.6620 0.3650 0.8842; 0.6429 0.6103 0.1488; 0.6004 0.6160 0.3987; 0.6507 0.6283 0.6496; 0.6048 0.6184 0.9011; 0.5883 0.8546 0.1328; 0.6548 0.8620 0.3839; 0.5915 0.8792 0.6441; 0.6705 0.8675 0.8872; 0.8822 0.1445 0.1593; 0.8506 0.1242 0.4064; 0.8991 0.1328 0.6490; 0.8473 0.1400 0.8907; 0.8371 0.3929 0.1214; 0.9064 0.3815 0.3828; 0.8420 0.3883 0.6290; 0.9144 0.3985 0.8723; 0.8976 0.6320 0.1467; 0.8517 0.6269 0.3956; 0.9017 0.6297 0.6413; 0.8558 0.6459 0.8934; 0.8366 0.8773 0.1342; 0.9096 0.8832 0.3784; 0.8328 0.8971 0.6172", "F": "0.9101 0.8936 0.8425"}}, "notes_on_the_results": {"doubts": ["In LDA the band with the layers changing roles settled on another way than in r²SCAN+rVV10, so its top (56.8 meV per formula unit) isn't counted as this route's barrier."]}, "run_times": ["tighter r²SCAN+rVV10 relaxations of the phases in our DFT code, 5 runs (96 atoms): 54 to 90 s each on 8 vCPUs (AMD EPYC 9755).", "one route's r²SCAN+rVV10 relaxations and elastic bands in our DFT code, with starts and steps from PET-MAD, 4 runs (96 atoms): 791 to 1,027 s each on 8 vCPUs (AMD EPYC 9755).", "a search for paths with PET-MAD, and its r²SCAN+rVV10 saddles in our DFT code, 2 runs (96 atoms): 1,073 to 1,766 s each on 16 vCPUs (AMD EPYC 9755, Intel Xeon 6975P-C).", "r²SCAN+rVV10 single points in our DFT code, with a search for lower electronic states and Bader charges (96 atoms): 1,984 s on 8 vCPUs (AMD EPYC 9755).", "the phases, bands and saddle relaxed again in r²SCAN, in our DFT code, with steps from PET-MAD (96 atoms): 2,513 s on 8 vCPUs (AMD EPYC 9755).", "tighter r²SCAN relaxations of the phases in our DFT code (96 atoms): 370 s on 8 vCPUs (AMD EPYC 9755).", "r²SCAN single points in our DFT code, with a search for lower electronic states (96 atoms): 937 s on 8 vCPUs (AMD EPYC 9755).", "the phases, bands and saddle relaxed again in PBEsol, in our DFT code, with steps from PET-MAD (96 atoms): 1,124 s on 8 vCPUs (AMD EPYC 9755).", "tighter PBEsol relaxations of the phases in our DFT code (96 atoms): 309 s on 8 vCPUs (AMD EPYC 9755).", "PBEsol single points in our DFT code, with a search for lower electronic states (96 atoms): 201 s on 8 vCPUs (AMD EPYC 9755).", "the phases, bands and saddle relaxed again in LDA, in our DFT code, with steps from PET-MAD (96 atoms): 2,399 s on 8 vCPUs (AMD EPYC 9755).", "tighter LDA relaxations of the phases in our DFT code (96 atoms): 176 s on 8 vCPUs (AMD EPYC 9755).", "LDA single points in our DFT code, with a search for lower electronic states (96 atoms): 194 s on 8 vCPUs (AMD EPYC 9755).", "HSE06 single points in our DFT code, with a search for lower electronic states, 2 runs (96 atoms): 80 to 87 s each on one H100.", "r²SCAN+rVV10 single points in our DFT code, with a search for lower electronic states and Berry phases (96 atoms): 2,738 s on 8 vCPUs (AMD EPYC 9755).", "r²SCAN single points in our DFT code, with a search for lower electronic states and Berry phases (96 atoms): 2,306 s on 8 vCPUs (AMD EPYC 9755).", "PBEsol single points in our DFT code, with a search for lower electronic states and Berry phases (96 atoms): 610 s on 8 vCPUs (AMD EPYC 9755).", "LDA single points in our DFT code, with a search for lower electronic states and Berry phases (96 atoms): 549 s on 8 vCPUs (AMD EPYC 9755).", "r²SCAN+rVV10 single points in our DFT code, with a search for lower electronic states (96 atoms): 205 s on 8 vCPUs (AMD EPYC 9755)."]}